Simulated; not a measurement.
{"formula": "VSb2", "space_group": "C2/m", "property": "magnetic ground state among collinear orders", "method": {"name": "r²SCAN", "program": "dft", "known_error": "On metals of V to Ni other than oxides and halides in our tests, it told rightly whether a magnet has a net moment or is an antiferromagnet in 82 of 96, made strong magnets' net moments 14% too large on average, and gave moments to 13 of 22 that have no magnetic order. Its competing phases and elements may have used any of our builds. Put on one zero, their energies agreed within 0.13 meV per atom in nine of ten, but about one magnetic run in fifty ended in another state."}, "notes": ["The moments are spins alone, and a site's is that within a sphere whose radius is about 0.4 of its atom's shortest bond.", "A label such as Sb1 counts that element's sites, in the structure's order.", "The values with spin–orbit coupling rest on a further run, with no atom moved and the spins started along c. All the others leave it out.", "Plain r²SCAN's moments in the antiferromagnetic metals that we tested were about right where the measured ones are large, but 1 to 2 μB too high where those are about 2 μB or less. Plain r²SCAN also gives moments, small or large, to many metals that have no magnetic order."], "caution": "Some of these results are doubtful; see the notes after them.", "values": {"magnetic_order": "antiferromagnetic", "kind_of_order_is_decided_in_this_method": true, "net_moment_μB_per_formula_unit": 0.0, "site_moments_μB": {"V": [0.68, -0.68], "Sb1": [0.03, -0.03]}, "with_spin_orbit": {"sizes_of_spin_moments_μB": {"V": 0.69}}, "without_it_on_the_same_k_points": {"sizes_of_spin_moments_μB": {"V": 0.67}}, "list_of_orders": [{"order": "the ground state's order (spins opposed in all of the V–V pairs at 2.98 Å, none at 3.61 Å, all at 4.68 Å, none at 4.71 Å, none at 4.79 Å and all at 6.19 Å)", "energy_meV_per_magnetic_atom": -4.0}, {"order": "spins opposed in all of the V–V pairs at 2.98 Å, none at 3.61 Å, all at 4.68 Å, all at 4.71 Å, none at 4.79 Å and none at 6.19 Å (0.5 μB on V)", "energy_meV_per_magnetic_atom": -2.3}, {"order": "spins opposed in none of the V–V pairs at 2.98 Å, all at 3.61 Å, all at 4.68 Å, half at 4.71 Å, half at 4.79 Å and none at 6.19 Å", "energy_meV_per_magnetic_atom": -1.7}, {"order": "spins opposed in all of the V–V pairs at 2.98 Å, none at 3.61 Å, all at 4.68 Å, none at 4.71 Å, all at 4.79 Å and none at 6.19 Å (0.3 μB on V)", "energy_meV_per_magnetic_atom": -0.9}, {"order": "no moments", "energy_meV_per_magnetic_atom": 0}]}, "structure": {"cell": {"a": 10.068, "b": 3.597, "c": 8.104, "beta": 120.79}, "sites": [["V", "4i", 0.1507, 0, 0.1903], ["Sb", "4i", 0.1534, 0, 0.5423], ["Sb", "4i", 0.4054, 0, 0.1077]], "relaxed_in": "r²SCAN", "starting_structure": "a calculated one from the Open Quantum Materials Database"}, "ground_state": {"method": "r²SCAN", "program": "dft", "energy_above_hull_meV_per_atom": 88}, "notes_on_the_results": {"notes": ["By their coarse meshes of k-points, the list's energies can be several meV off.", "Another structure of this formula, one built by analogy with a form of CrSb₂, in space group Pnnm, lies 33 meV per atom below the crystal.", "Spins are opposed in all of the V–V pairs at 3.02 Å and in none at 3.60 Å. The spins form alternating (1 0 −2) layers, 2.0 Å apart. Only some starts reach its moments, and DFT often gives such a metal moments that the real one lacks, so this one's may not be real.", "This is the lowest state found from 15 collinear starts. The list's distances and energies, per V, are from rougher runs with fewer k-points, on the structure relaxed from parallel spins. With the two compared states relaxed and with the full k-points, this state lies 5.8 meV per V below the state without moments. The list leaves out further states, from −0.6 up."]}}